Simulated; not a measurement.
{"formula": "CaNi2Ga5", "space_group": "Immm", "property": "Bader charges", "method": {"name": "r²SCAN, with Bader's analysis of the density", "program": "our DFT code", "known_error": "In our tests on over 100 crystals, our DFT code's and VASP's mean charges of an element differed by 0.01 e in the median, and by about 0.3 e at most, in perchlorates, where our DFT code's match a calculation with all the electrons."}, "notes": ["Sites are numbered by element in the order of the structure's list, and are given only where an element's atoms differ by 0.05 e or more.", "A Bader charge is not an oxidation state: in a salt it's usually smaller, and in an alloy it also counts how the atoms share the space.", "Our own script averages the atoms' charges, and gives any maximum of the density on a bond between two like atoms of a non-metal or metalloid to those atoms.", "Electrons between the atoms, as in an electride, count as an atom's unless the density has a maximum there."], "structure": {"cell": {"a": 3.912, "b": 6.953, "c": 9.653}, "sites": [["Ca", "2a", 0, 0, 0], ["Ni", "4j", 0.5, 0, 0.2644], ["Ga", "2d", 0.5, 0, 0.5], ["Ga", "8l", 0, 0.1944, 0.3441]], "relaxed_in": "r²SCAN", "starting_structure": "a calculated one from the Alexandria database"}, "values": {"mean_charges_e": {"Ca": 1.41, "Ni": -0.72, "Ga": 0.01}, "charges_of_unlike_sites_e": {"Ga1": 0.06, "Ga2": -0.01}, "mean_basin_volumes_Å3": {"Ca": 14.3, "Ni": 15.7, "Ga": 17.1}}, "ground_state": {"method": "r²SCAN", "program": "our DFT code", "energy_above_hull_meV_per_atom": 43, "magnetic_order": "none"}, "run_times": {"this_property": ["Our DFT code, r²SCAN single point with Bader charges (8 atoms, 675 k-points): 35 s on 4 vCPUs (AMD EPYC)."]}}